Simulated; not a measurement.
{"formula": "GeS2", "space_group": "Fdd2", "property": "relaxed structure and ground state", "method": {"name": "BEEF-vdW", "program": "VASP 6.6.1", "in_general": "The crystal is relaxed with density functional theory in VASP, a plane-wave PAW code, using BEEF-vdW, a nonlocal van der Waals functional that was trained on molecules, solids and surfaces, with spin. DFT starts from a learned potential's guess (PET-MAD or PET-OMat) where that lies near the starting structure, and from the starting structure too where the guess goes far. A few collinear magnetic orders are tried wherever a moment survives, and the relaxation keeps the starting symmetry unless such an order lowers it. All this is at 0 K, for perfectly ordered crystals, without zero-point energy, spin–orbit coupling or a Hubbard U. VASP gives the energies, forces and stresses, and our own optimiser moves the atoms and the cell, with the stress corrected for the finite cutoff."}, "values": {"volume_Å3_per_atom": 27.88, "density_g_per_cm3": 2.71, "formation_energy_eV_per_atom": -0.34, "band_gap_eV": 2.24, "least_direct_gap_eV": 2.35, "magnetic_order": "none"}, "structure": {"cell": {"a": 11.872, "b": 23.039, "c": 7.34}, "sites": [["Ge", "8a", 0, 0, 0], ["Ge", "16b", 0.1199, 0.1133, 0.2576], ["S", "16b", 0.0501, 0.4269, 0.3117], ["S", "16b", 0.0661, 0.3714, 0.7963], ["S", "16b", 0.0924, 0.2733, 0.4066]], "relaxed_in": "BEEF-vdW", "starting_structure": "a calculated one from the Materials Project", "before_relaxation": {"space_group": "Fdd2", "cell": {"a": 11.668, "b": 22.674, "c": 7.262}, "sites": [["Ge", "8a", 0, 0, 0], ["Ge", "16b", 0.1211, 0.1128, 0.2565], ["S", "16b", 0.0483, 0.4265, 0.3112], ["S", "16b", 0.0655, 0.3714, 0.795], ["S", "16b", 0.0912, 0.2724, 0.4061]]}}, "notes_on_the_results": {"notes": ["Relaxed GeS₂: space group Fdd2, 18 atoms in the primitive cell, 27.88 Å³ per atom, 2.71 g/cm³", "Neighbours: Ge1 has 4 S at 2.26 Å [GeS₄ tetrahedron, angles 105 to 119°]. Ge2 has 4 S (2 at 2.25 and 2 at 2.26 Å) [GeS₄ tetrahedron, angles 101 to 114°]. S1 has 2 Ge at 2.26 Å (102° apart). S2 has 2 Ge at 2.25 and 2.26 Å (103° apart). S3 has 2 Ge at 2.25 and 2.26 Å (103° apart). The shortest Ge–Ge distance is 3.51 Å.", "Formation energy: −0.340 eV per atom, from Ge (space group Fd-3m) and orthorhombic S₈ (space group Fddd).", "Magnetism: no moments survive from a start with parallel spins.", "Band gap (BEEF-vdW): 2.24 eV, indirect, from a point near k = (1, 1, 0.22) to Γ. The least direct gap is 2.35 eV, at Γ. Here k is in the reciprocal axes of the conventional cell."]}, "run_times": {"this_calculation": ["The learned potential PET-MAD, first guess at the structure, which DFT may not use (18 atoms): 12 s on 4 vCPUs (AMD EPYC).", "VASP, BEEF-vdW single point, 2 runs (18 atoms): 67 s (15 k-points, spin-polarised, light settings) and 97 s (48 k-points) on 32 vCPUs (AMD EPYC).", "The learned potential PET-OMat, finite-difference Hessian to precondition DFT's relaxation (18 atoms): 9 s on 4 vCPUs (AMD EPYC).", "VASP, BEEF-vdW relaxation (18 atoms, 15 k-points, 3 steps): 3.0 min on 32 vCPUs (Intel Xeon).", "VASP, BEEF-vdW single point with band energies (18 atoms, 20 k-points, bands at 86 k-points): 4.5 min on 32 vCPUs (AMD EPYC).", "Together these used 5.5 vCPU-hours."]}}